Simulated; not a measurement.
{"formula": "HfNi9Ge2", "space_group": "P4/mmm", "property": "orbital make-up of the electronic states", "method": {"name": "r²SCAN, with Löwdin's projections of the states", "program": "our DFT code", "known_error": "In our tests on 61 crystals, our DFT code and VASP agreed within 0.05 eV on a centre and 1 point on a share nine times in ten, but another choice of orbitals often changes a share by 10 to 60% of itself, and typically moves a centre by 0.1 eV, or by 0.3 for an early metal's d and 0.7 for a metal's p."}, "notes": ["Our DFT code projects the states on free atoms' orbitals, made orthogonal by Löwdin's method, and our own script averages over energy, so counts and shares are approximate.", "A shell's centre is the mean energy of the middle 80% of its filled states, over all its element's atoms, and its marks are the means around their 10% and 90% points. Its count includes its share of the bonds, so a formally empty shell has one too.", "Energies are from the Fermi level, and states are counted down to −12 eV, or −17 for Hf 5d, Ge 4s and Ge 4p. A shell may have gaps between its marks, so its centre is a mean and needn't be a level. Weight in a distant band can pull a mark far out, and the centre too.", "Densities of states are of both spins, and are converged to about 5%, except beside narrow peaks and in dips. Those at the Fermi level are averaged over about 0.1 eV, so beside a steep edge they take in its tail.", "The rest of the states lies in shells that aren't named, such as most elements' outer s, or in no orbital, as between the atoms. Most metals' empty p shells aren't projected on, so their neighbours' counts and shares take in part of that weight.", "These states are calculated without spin–orbit coupling, which would split Hf 5d."], "structure": {"cell": {"a": 3.606, "c": 10.652}, "sites": [["Hf", "1a", 0, 0, 0], ["Ni", "1c", 0.5, 0.5, 0], ["Ni", "2e", 0, 0.5, 0.5], ["Ni", "2h", 0.5, 0.5, 0.3395], ["Ni", "4i", 0, 0.5, 0.1775], ["Ge", "2g", 0, 0, 0.338]], "relaxed_in": "r²SCAN", "starting_structure": "a calculated one from the Alexandria database"}, "values": {"filled_shells": {"Hf 5d": {"electrons_per_atom": 3.3, "centre_eV": -3.25, "lower_mark_eV": -5.1, "upper_mark_eV": -1.3}, "Ni 3d": {"electrons_per_atom": 8.9, "centre_eV": -1.97, "lower_mark_eV": -3.8, "upper_mark_eV": -0.6}, "Ge 4s": {"electrons_per_atom": 1.5, "centre_eV": -9.83, "lower_mark_eV": -11.6, "upper_mark_eV": -3.6}, "Ge 4p": {"electrons_per_atom": 3.1, "centre_eV": -4.92, "lower_mark_eV": -7.1, "upper_mark_eV": -2.2}}, "states_at_the_fermi_level_per_eV_per_atom": 0.41, "mean_states_per_eV_per_atom_in_ranges_from_the_fermi_level": {"−1.5 to 0 eV": 1.92, "−0.3 to 0 eV": 0.99, "0 to 0.3 eV": 0.21, "0 to 1.5 eV": 0.44}, "shares_at_the_fermi_level_percent": {"Ni 3d": 88, "Ge 4p": 5, "Hf 5d": 1, "Ge 4s": 1, "the rest": 5}, "states_at_the_fermi_level_per_eV_per_atom_of_its_element": {"Hf 5d": 0.069, "Ni 3d": 0.48, "Ge 4s": 0.022, "Ge 4p": 0.12}}, "ground_state": {"method": "r²SCAN", "program": "our DFT code", "energy_above_hull_meV_per_atom": 15, "magnetic_order": "none"}, "notes_on_the_results": {"notes": ["Within 1.5 eV of the Fermi level the density of states, per eV and atom and averaged over about 0.1 eV, is highest (3.09) at −1.20 eV. Within 1.5 eV of the Fermi level it is lowest (0.19) at +0.15 eV."]}, "run_times": {"this_property": ["Our DFT code, r²SCAN single point with density of states (12 atoms, 400 k-points, 2,268-point k-mesh for the density of states): 29 s on 16 vCPUs (AMD EPYC)."]}}